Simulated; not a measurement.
{"series": "a proton that crosses the interface in a stack of HfO₂ on Si(001)", "what_changes": "the site", "about": "These values are gathered from the members' own records, and the series may have further members that aren't given here. A pair of members is compared in the methods that have both. The methods disagree on it if two put it in opposite orders, each by more than any stated margin, and it's otherwise too close to tell if one is within that margin. Signs are counted likewise. A percentage is null where the mean size is within the margin. Agreement between methods doesn't show that they're right.", "quantities": [{"quantity": "the barrier from the start, in eV", "methods_and_checks": ["Plane-wave PAW DFT, with waves that fade out about a cutoff of 510 eV and end at 561, the one k-point (¼, ¼, ¼) and 0.01 eV of Gaussian smearing. A learned potential proposed each route, and r²SCAN and HSE06 each relaxed its ends and its elastic band, unless a member's note says otherwise. The other hybrids are single points on HSE06's path, and the other functionals on r²SCAN's. Each member has its own lowest route, so the partner atoms can differ, as well as what the series changes. A route has a start and an end. Each is this route's own local minimum, with the reactants or the products side by side, and their lowest form can lie well under it. Against 10 measured activation energies of H₂'s reaction with dangling bonds and of the H's loss, with zero-point terms, HSE06 was 0.35 eV off on average (16% of their size). That missed our marks, but beat predicting no change between like cases. The others' mean misses were: HISS 0.36 eV (17%), r²SCAN 0.39 eV (18%). At the Si and Ge of a channel, its barriers counted from H₂ in the gas were on average 0.33 eV too low (21%), and its energies to free an H atom 0.48 eV too high (18%). Some of the measured barriers count from H₂ dissolved in the oxide, which could move that first error by 0.1 eV (6%) either way. Those are all in Si, SiGe, SiC or SiO₂, and no other material's, passivant's or step's energy was checked."], "members": [{"member": "one of the stack's own O atoms, at O105, 0.3 Å into the amorphous HfO₂ from interface 1, the upper (001) face of Si under HfO₂", "note": "In HSE06 the path passes a well of at least 0.45 eV, so it is more than one step, and only one of its tops was climbed. In r²SCAN the path passes a well of at least 0.24 eV, so it is more than one step, and only one of its tops was climbed.", "HSE06": 1.83, "HISS": 2.08, "r²SCAN": 1.85}, {"member": "one of the stack's own O atoms, at O106, 0.0 Å into the Si from interface 1, the upper (001) face of Si under HfO₂", "note": "In HSE06 and r²SCAN the program warned that an end may lie above its minimum, which would make the barrier from it too low. In HSE06 the path dips at least 0.07 eV under its start on that side of the top, so the barrier from that dip is higher. In r²SCAN another route's end, with the products placed otherwise, lies 0.28 eV under this one's, so the barrier from there is that much higher. The two paths differ in whether Hf206–O237 changes, so some of the functionals' spread may come from that.", "HSE06": 1.71, "HISS": 1.87, "r²SCAN": 1.73}, {"member": "one of the stack's own O atoms, at O116, 0.1 Å into the amorphous HfO₂ from interface 2, the lower (001) face of Si under HfO₂", "note": "In HSE06 and r²SCAN the program warned that an end may lie above its minimum, which would make the barrier from it too low. In HSE06 the path passes a well of at least 0.70 eV, so it is more than one step, and only one of its tops was climbed. In HSE06 the path dips at least 0.70 eV under its end on that side of the top, so the barrier from that dip is higher. In r²SCAN the path passes a well of at least 0.63 eV, so it is more than one step, and only one of its tops was climbed. In r²SCAN the path dips at least 0.53 eV under its end on that side of the top, so the barrier from that dip is higher.", "HSE06": 1.44, "HISS": 1.61, "r²SCAN": 1.5}, {"member": "one of the stack's own O atoms, at O119, 1.2 Å into the amorphous HfO₂ from interface 2, the lower (001) face of Si under HfO₂", "note": "In r²SCAN another route's start, with the reactants placed otherwise, lies 0.15 eV under this one's, so the barrier from there is that much higher.", "HSE06": 1.13, "HISS": 1.35, "r²SCAN": 1.09}], "agreement": {"margin": 0.05, "all methods": {"on_each_member's_sign": {"agree": 4, "disagree": 0}, "on_each_pair's_order": {"agree": 6, "disagree": 0}}, "HISS against HSE06": {"on_each_member's_sign": {"agree": 4, "disagree": 0}, "on_each_pair's_order": {"agree": 6, "disagree": 0}, "mean_difference": 0.2, "mean_absolute_difference_as_percent_of_the_mean_size": 13.1, "mean_absolute_difference_in_changes_between_members_as_percent_of_their_mean_size": 13.5}, "r²SCAN against HSE06": {"on_each_member's_sign": {"agree": 4, "disagree": 0}, "on_each_pair's_order": {"agree": 6, "disagree": 0}, "mean_difference": 0.015, "mean_absolute_difference_as_percent_of_the_mean_size": 2.3, "mean_absolute_difference_in_changes_between_members_as_percent_of_their_mean_size": 12.7}}}, {"quantity": "the reverse barrier, in eV", "methods_and_checks": ["Plane-wave PAW DFT, with waves that fade out about a cutoff of 510 eV and end at 561, the one k-point (¼, ¼, ¼) and 0.01 eV of Gaussian smearing. A learned potential proposed each route, and r²SCAN and HSE06 each relaxed its ends and its elastic band, unless a member's note says otherwise. The other hybrids are single points on HSE06's path, and the other functionals on r²SCAN's. Each member has its own lowest route, so the partner atoms can differ, as well as what the series changes. A route has a start and an end. Each is this route's own local minimum, with the reactants or the products side by side, and their lowest form can lie well under it. Against 10 measured activation energies of H₂'s reaction with dangling bonds and of the H's loss, with zero-point terms, HSE06 was 0.35 eV off on average (16% of their size). That missed our marks, but beat predicting no change between like cases. The others' mean misses were: HISS 0.36 eV (17%), r²SCAN 0.39 eV (18%). At the Si and Ge of a channel, its barriers counted from H₂ in the gas were on average 0.33 eV too low (21%), and its energies to free an H atom 0.48 eV too high (18%). Some of the measured barriers count from H₂ dissolved in the oxide, which could move that first error by 0.1 eV (6%) either way. Those are all in Si, SiGe, SiC or SiO₂, and no other material's, passivant's or step's energy was checked."], "members": [{"member": "one of the stack's own O atoms, at O105, 0.3 Å into the amorphous HfO₂ from interface 1, the upper (001) face of Si under HfO₂", "note": "In HSE06 the path passes a well of at least 0.45 eV, so it is more than one step, and only one of its tops was climbed. In r²SCAN the path passes a well of at least 0.24 eV, so it is more than one step, and only one of its tops was climbed.", "HSE06": 1.24, "HISS": 1.41, "r²SCAN": 1.14}, {"member": "one of the stack's own O atoms, at O106, 0.0 Å into the Si from interface 1, the upper (001) face of Si under HfO₂", "note": "In HSE06 and r²SCAN the program warned that an end may lie above its minimum, which would make the barrier from it too low. In HSE06 the path dips at least 0.07 eV under its start on that side of the top, so the barrier from that dip is higher. In r²SCAN another route's end, with the products placed otherwise, lies 0.28 eV under this one's, so the barrier from there is that much higher. The two paths differ in whether Hf206–O237 changes, so some of the functionals' spread may come from that.", "HSE06": 0.81, "HISS": 0.92, "r²SCAN": 0.68}, {"member": "one of the stack's own O atoms, at O116, 0.1 Å into the amorphous HfO₂ from interface 2, the lower (001) face of Si under HfO₂", "note": "In HSE06 and r²SCAN the program warned that an end may lie above its minimum, which would make the barrier from it too low. In HSE06 the path passes a well of at least 0.70 eV, so it is more than one step, and only one of its tops was climbed. In HSE06 the path dips at least 0.70 eV under its end on that side of the top, so the barrier from that dip is higher. In r²SCAN the path passes a well of at least 0.63 eV, so it is more than one step, and only one of its tops was climbed. In r²SCAN the path dips at least 0.53 eV under its end on that side of the top, so the barrier from that dip is higher.", "HSE06": 1.03, "HISS": 1.14, "r²SCAN": 0.97}, {"member": "one of the stack's own O atoms, at O119, 1.2 Å into the amorphous HfO₂ from interface 2, the lower (001) face of Si under HfO₂", "note": "In r²SCAN another route's start, with the reactants placed otherwise, lies 0.15 eV under this one's, so the barrier from there is that much higher.", "HSE06": 1.9, "HISS": 2.08, "r²SCAN": 1.76}], "agreement": {"margin": 0.05, "all methods": {"on_each_member's_sign": {"agree": 4, "disagree": 0}, "on_each_pair's_order": {"agree": 6, "disagree": 0}}, "HISS against HSE06": {"on_each_member's_sign": {"agree": 4, "disagree": 0}, "on_each_pair's_order": {"agree": 6, "disagree": 0}, "mean_difference": 0.142, "mean_absolute_difference_as_percent_of_the_mean_size": 11.4, "mean_absolute_difference_in_changes_between_members_as_percent_of_their_mean_size": 7.8}, "r²SCAN against HSE06": {"on_each_member's_sign": {"agree": 4, "disagree": 0}, "on_each_pair's_order": {"agree": 6, "disagree": 0}, "mean_difference": -0.108, "mean_absolute_difference_as_percent_of_the_mean_size": 8.6, "mean_absolute_difference_in_changes_between_members_as_percent_of_their_mean_size": 7.8}}}, {"quantity": "the reaction energy, in eV", "methods_and_checks": ["Plane-wave PAW DFT, with waves that fade out about a cutoff of 510 eV and end at 561, the one k-point (¼, ¼, ¼) and 0.01 eV of Gaussian smearing. A learned potential proposed each route, and r²SCAN and HSE06 each relaxed its ends and its elastic band, unless a member's note says otherwise. The other hybrids are single points on HSE06's path, and the other functionals on r²SCAN's. Each member has its own lowest route, so the partner atoms can differ, as well as what the series changes. A route has a start and an end. Each is this route's own local minimum, with the reactants or the products side by side, and their lowest form can lie well under it. Against 10 measured activation energies of H₂'s reaction with dangling bonds and of the H's loss, with zero-point terms, HSE06 was 0.35 eV off on average (16% of their size). That missed our marks, but beat predicting no change between like cases. The others' mean misses were: HISS 0.36 eV (17%), r²SCAN 0.39 eV (18%). At the Si and Ge of a channel, its barriers counted from H₂ in the gas were on average 0.33 eV too low (21%), and its energies to free an H atom 0.48 eV too high (18%). Some of the measured barriers count from H₂ dissolved in the oxide, which could move that first error by 0.1 eV (6%) either way. Those are all in Si, SiGe, SiC or SiO₂, and no other material's, passivant's or step's energy was checked."], "members": [{"member": "one of the stack's own O atoms, at O105, 0.3 Å into the amorphous HfO₂ from interface 1, the upper (001) face of Si under HfO₂", "note": "In HSE06 the path passes a well of at least 0.45 eV, so it is more than one step, and only one of its tops was climbed. In r²SCAN the path passes a well of at least 0.24 eV, so it is more than one step, and only one of its tops was climbed.", "HSE06": 0.59, "HISS": 0.67, "r²SCAN": 0.71}, {"member": "one of the stack's own O atoms, at O106, 0.0 Å into the Si from interface 1, the upper (001) face of Si under HfO₂", "note": "In HSE06 and r²SCAN the program warned that an end may lie above its minimum, which would make the barrier from it too low. In HSE06 the path dips at least 0.07 eV under its start on that side of the top, so the barrier from that dip is higher. In r²SCAN another route's end, with the products placed otherwise, lies 0.28 eV under this one's, so the barrier from there is that much higher. The two paths differ in whether Hf206–O237 changes, so some of the functionals' spread may come from that.", "HSE06": 0.9, "HISS": 0.94, "r²SCAN": 1.05}, {"member": "one of the stack's own O atoms, at O116, 0.1 Å into the amorphous HfO₂ from interface 2, the lower (001) face of Si under HfO₂", "note": "In HSE06 and r²SCAN the program warned that an end may lie above its minimum, which would make the barrier from it too low. In HSE06 the path passes a well of at least 0.70 eV, so it is more than one step, and only one of its tops was climbed. In HSE06 the path dips at least 0.70 eV under its end on that side of the top, so the barrier from that dip is higher. In r²SCAN the path passes a well of at least 0.63 eV, so it is more than one step, and only one of its tops was climbed. In r²SCAN the path dips at least 0.53 eV under its end on that side of the top, so the barrier from that dip is higher.", "HSE06": 0.41, "HISS": 0.47, "r²SCAN": 0.52}, {"member": "one of the stack's own O atoms, at O119, 1.2 Å into the amorphous HfO₂ from interface 2, the lower (001) face of Si under HfO₂", "note": "In r²SCAN another route's start, with the reactants placed otherwise, lies 0.15 eV under this one's, so the barrier from there is that much higher.", "HSE06": -0.77, "HISS": -0.73, "r²SCAN": -0.66}], "agreement": {"margin": 0.05, "all methods": {"on_each_member's_sign": {"agree": 4, "disagree": 0}, "on_each_pair's_order": {"agree": 6, "disagree": 0}}, "HISS against HSE06": {"on_each_member's_sign": {"agree": 4, "disagree": 0}, "on_each_pair's_order": {"agree": 6, "disagree": 0}, "mean_difference": 0.055, "mean_absolute_difference_as_percent_of_the_mean_size": 8.2, "mean_absolute_difference_in_changes_between_members_as_percent_of_their_mean_size": 2.7}, "r²SCAN against HSE06": {"on_each_member's_sign": {"agree": 4, "disagree": 0}, "on_each_pair's_order": {"agree": 6, "disagree": 0}, "mean_difference": 0.123, "mean_absolute_difference_as_percent_of_the_mean_size": 18.4, "mean_absolute_difference_in_changes_between_members_as_percent_of_their_mean_size": 2.5}}}]}